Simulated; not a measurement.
{"formula": "ScIrAs", "space_group": "P-62m", "property": "Bader charges", "method": {"name": "r²SCAN, with Bader's analysis of the density", "program": "our DFT code", "known_error": "In our tests on over 100 crystals, our DFT code's and VASP's mean charges of an element differed by 0.01 e in the median, and by about 0.3 e at most, in perchlorates, where our DFT code's match a calculation with all the electrons."}, "notes": ["Sites are numbered by element in the order of the structure's list, and are given only where an element's atoms differ by 0.05 e or more.", "A Bader charge is not an oxidation state: in a salt it's usually smaller, and in an alloy it also counts how the atoms share the space.", "Our own script averages the atoms' charges, and gives any maximum of the density on a bond between two like atoms of a non-metal or metalloid to those atoms.", "Electrons between the atoms, as in an electride, count as an atom's unless the density has a maximum there.", "The values leave out spin–orbit coupling."], "structure": {"cell": {"a": 6.51, "c": 4.023}, "sites": [["Sc", "3f", 0.4224, 0, 0], ["Ir", "3g", 0.7534, 0, 0.5], ["As", "1a", 0, 0, 0], ["As", "2d", "1/3", "2/3", 0.5]], "relaxed_in": "r²SCAN", "starting_structure": "a calculated one, made by putting other elements into a structure from the Materials Project or the Crystallography Open Database and relaxing it with the learned potential PET-OMat"}, "values": {"mean_charges_e": {"Sc": 1.59, "Ir": -0.88, "As": -0.7}, "charges_of_unlike_sites_e": {"As1": -0.27, "As2": -0.92}, "mean_basin_volumes_Å3": {"Sc": 10.6, "Ir": 20.4, "As": 18.2}}, "ground_state": {"method": "r²SCAN", "program": "our DFT code", "energy_above_hull_meV_per_atom": 25, "magnetic_order": "none"}, "run_times": {"this_property": ["Our DFT code, r²SCAN single point with Bader charges (9 atoms, 768 k-points): 32 s on 4 vCPUs (AMD EPYC)."]}}